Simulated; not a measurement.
{"material": "amorphous Ta₀.₉Nb₀.₁O₂.₅ on 4H-SiC", "family": "amorphous insulators on GaN and silicon carbide", "design": {"channel": "4H-SiC", "host": "Ta", "guest": "Nb", "share": 0.1, "nitrogen": 0}, "what": "one periodic stack of partly crystallised Ta₀.₉Nb₀.₁O₂.₅ and 4H-SiC(0001), with two interfaces", "formula": "Nb3Ta23C120H24O77Si120", "method": "Quenched from the melt with the learned potential PET-MAD, and partly relaxed in r²SCAN with the channel's inner planes held. The barriers use this stack's line-up, HSE06 edges for the channel, and dielectric-dependent PBE0 edges for the vibrating glass. The channel is two mirrored halves, whose backs are capped with hydrogen and face each other across a gap.", "check_against_measurements": {"summary": "Barriers for holes were compared with 18 photoemission values from three groups, mostly of simple oxides on GaN. A change of insulator within one group's values was 0.63 eV off, against 1.03 eV for predicting no change, but among the metal oxides alone it was hardly better than predicting no change. Barriers for electrons failed the same check (1.6 eV off, no better than no change), and oxynitrides, the interface's own dipole and the other properties are unchecked.", "properties": {"barrier for holes": {"bar": "missed, with an error in a change of 0.63 eV, where 0.5 was allowed and predicting no change gives 1.03", "least_change_taken_as_resolved": "0.65 eV"}}, "failed": {"barrier for electrons": "an error in a change of 1.63 eV, against a bar of 0.50 and 1.60 for predicting no change"}}, "known_limit": "Against 12 measured cases on GaN and SiC, ten of this method's conduction edges were within about 0.8 eV, as often high as low. MgO's was about 3 eV too low, and that of an oxide of Al and Ti 1.5 eV too high. So a change in the barrier for electrons between insulators was no better than predicting none.", "caveats": ["By our own rule, a cell is partly crystallised if its cations' strongest Bragg peak is over half a perfect crystal's. Glassy ones have 0.15 to 0.4 of it, and some lie between.", "The hybrid's gaps of these glasses can miss those of real films by about 2 eV either way. Silica's is 9.9 eV against a measured 8.9 (Afanas'ev and Stesmans, 2000), and MgO's barriers on GaN are 2.3 eV for holes and 0.1 for electrons, against a measured 1.2 and 2.8 (Supardan and colleagues, 2019)."], "quench_ps": 13.8, "partly_crystallised": true, "strongest_bragg_peak_of_the_cations": 0.532, "barriers_ev": {"electrons": -0.084, "holes": 2.397}, "r2scan_gap_at_one_k_point_ev": 1.945, "largest_force_left_ev_angstrom": 0.045, "structure_from_learned_potential": {"lattice_angstrom": [[9.228, 5.328, 0.0], [-9.228, 5.328, 0.0], [0.0, 0.0, 45.629]], "sites_fractional": [["Si", 0.0029, 0.5039, 0.6002], ["Si", 0.1697, 0.8427, 0.6025], ["Si", 0.0001, 0.0011, 0.6009], ["Si", 0.1713, 0.3409, 0.6007], ["Si", 0.3396, 0.6737, 0.6017], ["Si", 0.339, 0.1711, 0.6011], ["Si", 0.4998, 0.504, 0.6015], ["Si", 0.6677, 0.8403, 0.6007], ["Si", 0.502, 0.0054, 0.6004], ["Si", 0.6735, 0.3413, 0.6], ["Si", 0.8388, 0.6726, 0.6], ["Si", 0.8407, 0.1739, 0.6008], ["C", 0.1709, 0.6736, 0.5886], ["C", 0.3358, 0.0043, 0.5868], ["C", 0.1695, 0.1709, 0.5883], ["C", 0.3359, 0.5059, 0.5867], ["C", 0.5017, 0.8388, 0.5864], ["C", 0.5035, 0.3388, 0.5873], ["C", 0.6689, 0.6712, 0.5881], ["C", 0.8359, 0.0047, 0.587], ["C", 0.6707, 0.1712, 0.5875], ["C", 0.8385, 0.5065, 0.5858], ["C", 0.0036, 0.838, 0.5864], ["C", 0.005, 0.339, 0.5862], ["Si", 0.1676, 0.6682, 0.5463], ["Si", 0.3334, 0.0003, 0.5456], ["Si", 0.1671, 0.1673, 0.5461], ["Si", 0.3336, 0.5011, 0.5456], ["Si", 0.4999, 0.834, 0.5455], ["Si", 0.5004, 0.3343, 0.5458], ["Si", 0.6668, 0.6673, 0.546], ["Si", 0.8336, 0.0007, 0.5457], ["Si", 0.6673, 0.1671, 0.5458], ["Si", 0.8343, 0.5012, 0.5451], ["Si", 0.0008, 0.834, 0.5455], ["Si", 0.0009, 0.3343, 0.5453], ["C", 0.1667, 0.5, 0.5317], ["C", 0.3333, 0.8333, 0.5317], ["C", 0.1667, 1.0, 0.5317], ["C", 0.3333, 0.3333, 0.5317], ["C", 0.5, 0.6667, 0.5317], ["C", 0.5, 0.1667, 0.5317], ["C", 0.6667, 0.5, 0.5317], ["C", 0.8333, 0.8333, 0.5317], ["C", 0.6667, 1.0, 0.5317], ["C", 0.8333, 0.3333, 0.5317], ["C", 0.0, 0.6667, 0.5317], ["C", 0.0, 0.1667, 0.5317], ["Si", 0.1667, 0.5, 0.4902], ["Si", 0.3333, 0.8333, 0.4902], ["Si", 0.1667, 1.0, 0.4902], ["Si", 0.3333, 0.3333, 0.4902], ["Si", 0.5, 0.6667, 0.4902], ["Si", 0.5, 0.1667, 0.4902], ["Si", 0.6667, 0.5, 0.4902], ["Si", 0.8333, 0.8333, 0.4902], ["Si", 0.6667, 1.0, 0.4902], ["Si", 0.8333, 0.3333, 0.4902], ["Si", 0.0, 0.6667, 0.4902], ["Si", 0.0, 0.1667, 0.4902], ["C", 0.1667, 0.6667, 0.4764], ["C", 0.3333, 0.0, 0.4764], ["C", 0.1667, 0.1667, 0.4764], ["C", 0.3333, 0.5, 0.4764], ["C", 0.5, 0.8333, 0.4764], ["C", 0.5, 0.3333, 0.4764], ["C", 0.6667, 0.6667, 0.4764], ["C", 0.8333, 0.0, 0.4764], ["C", 0.6667, 0.1667, 0.4764], ["C", 0.8333, 0.5, 0.4764], ["C", 0.0, 0.8333, 0.4764], ["C", 0.0, 0.3333, 0.4764], ["Si", 0.1667, 0.6667, 0.435], ["Si", 0.3333, 0.0, 0.435], ["Si", 0.1667, 0.1667, 0.435], ["Si", 0.3333, 0.5, 0.435], ["Si", 0.5, 0.8333, 0.435], ["Si", 0.5, 0.3333, 0.435], ["Si", 0.6667, 0.6667, 0.435], ["Si", 0.8333, 0.0, 0.435], ["Si", 0.6667, 0.1667, 0.435], ["Si", 0.8333, 0.5, 0.435], ["Si", 0.0, 0.8333, 0.435], ["Si", 0.0, 0.3333, 0.435], ["C", 1.0, 0.5, 0.4214], ["C", 0.1667, 0.8333, 0.4214], ["C", 0.0, 0.0, 0.4214], ["C", 0.1667, 0.3333, 0.4214], ["C", 0.3333, 0.6667, 0.4214], ["C", 0.3333, 0.1667, 0.4214], ["C", 0.5, 0.5, 0.4214], ["C", 0.6667, 0.8333, 0.4214], ["C", 0.5, 1.0, 0.4214], ["C", 0.6667, 0.3333, 0.4214], ["C", 0.8333, 0.6667, 0.4214], ["C", 0.8333, 0.1667, 0.4214], ["Si", 1.0, 0.5, 0.3799], ["Si", 0.1667, 0.8333, 0.3799], ["Si", 0.0, 0.0, 0.3799], ["Si", 0.1667, 0.3333, 0.3799], ["Si", 0.3333, 0.6667, 0.3799], ["Si", 0.3333, 0.1667, 0.3799], ["Si", 0.5, 0.5, 0.3799], ["Si", 0.6667, 0.8333, 0.3799], ["Si", 0.5, 1.0, 0.3799], ["Si", 0.6667, 0.3333, 0.3799], ["Si", 0.8333, 0.6667, 0.3799], ["Si", 0.8333, 0.1667, 0.3799], ["C", 0.1667, 0.6667, 0.366], ["C", 0.3333, 0.0, 0.366], ["C", 0.1667, 0.1667, 0.366], ["C", 0.3333, 0.5, 0.366], ["C", 0.5, 0.8333, 0.366], ["C", 0.5, 0.3333, 0.366], ["C", 0.6667, 0.6667, 0.366], ["C", 0.8333, 0.0, 0.366], ["C", 0.6667, 0.1667, 0.366], ["C", 0.8333, 0.5, 0.366], ["C", 0.0, 0.8333, 0.366], ["C", 0.0, 0.3333, 0.366], ["H", 0.1667, 0.6667, 0.3426], ["H", 0.3333, 0.0, 0.3426], ["H", 0.1667, 0.1667, 0.3426], ["H", 0.3333, 0.5, 0.3426], ["H", 0.5, 0.8333, 0.3426], ["H", 0.5, 0.3333, 0.3426], ["H", 0.6667, 0.6667, 0.3426], ["H", 0.8333, 0.0, 0.3426], ["H", 0.6667, 0.1667, 0.3426], ["H", 0.8333, 0.5, 0.3426], ["H", 0.0, 0.8333, 0.3426], ["H", 0.0, 0.3333, 0.3426], ["Si", 0.9993, 0.4998, 0.0016], ["Si", 0.1617, 0.8285, 0.999], ["Si", 0.9964, 0.0001, 0.999], ["Si", 0.1622, 0.3307, 0.0012], ["Si", 0.3311, 0.6661, 0.0008], ["Si", 0.3265, 0.1612, 0.9998], ["Si", 0.4953, 0.4962, 0.001], ["Si", 0.6594, 0.8315, 0.9989], ["Si", 0.4986, 0.0024, 0.9998], ["Si", 0.6632, 0.3337, 0.9991], ["Si", 0.8285, 0.6611, 0.9982], ["Si", 0.8308, 0.1692, 0.0013], ["C", 0.1658, 0.6668, 0.0145], ["C", 0.3287, 0.9964, 0.0133], ["C", 0.1629, 0.1637, 0.0139], ["C", 0.3301, 0.4979, 0.0141], ["C", 0.4973, 0.8347, 0.0138], ["C", 0.4951, 0.3297, 0.0135], ["C", 0.6639, 0.6652, 0.0128], ["C", 0.8288, 0.9985, 0.0128], ["C", 0.6647, 0.1687, 0.0137], ["C", 0.8298, 0.4981, 0.0138], ["C", 0.995, 0.8314, 0.012], ["C", 0.9977, 0.3327, 0.0149], ["Si", 0.1669, 0.6672, 0.0554], ["Si", 0.3322, 0.9989, 0.0549], ["Si", 0.1661, 0.1658, 0.0552], ["Si", 0.3328, 0.4996, 0.0554], ["Si", 0.4997, 0.8339, 0.055], ["Si", 0.4991, 0.3326, 0.0551], ["Si", 0.6667, 0.6667, 0.0547], ["Si", 0.8324, 0.9993, 0.0548], ["Si", 0.6664, 0.1674, 0.0551], ["Si", 0.8323, 0.4996, 0.055], ["Si", 0.999, 0.8329, 0.0544], ["Si", 0.9996, 0.3333, 0.0557], ["C", 0.1667, 0.5, 0.0689], ["C", 0.3333, 0.8333, 0.0689], ["C", 0.1667, 1.0, 0.0689], ["C", 0.3333, 0.3333, 0.0689], ["C", 0.5, 0.6667, 0.0689], ["C", 0.5, 0.1667, 0.0689], ["C", 0.6667, 0.5, 0.0689], ["C", 0.8333, 0.8333, 0.0689], ["C", 0.6667, 1.0, 0.0689], ["C", 0.8333, 0.3333, 0.0689], ["C", 0.0, 0.6667, 0.0689], ["C", 0.0, 0.1667, 0.0689], ["Si", 0.1667, 0.5, 0.1104], ["Si", 0.3333, 0.8333, 0.1104], ["Si", 0.1667, 1.0, 0.1104], ["Si", 0.3333, 0.3333, 0.1104], ["Si", 0.5, 0.6667, 0.1104], ["Si", 0.5, 0.1667, 0.1104], ["Si", 0.6667, 0.5, 0.1104], ["Si", 0.8333, 0.8333, 0.1104], ["Si", 0.6667, 1.0, 0.1104], ["Si", 0.8333, 0.3333, 0.1104], ["Si", 0.0, 0.6667, 0.1104], ["Si", 0.0, 0.1667, 0.1104], ["C", 0.1667, 0.6667, 0.1242], ["C", 0.3333, 0.0, 0.1242], ["C", 0.1667, 0.1667, 0.1242], ["C", 0.3333, 0.5, 0.1242], ["C", 0.5, 0.8333, 0.1242], ["C", 0.5, 0.3333, 0.1242], ["C", 0.6667, 0.6667, 0.1242], ["C", 0.8333, 0.0, 0.1242], ["C", 0.6667, 0.1667, 0.1242], ["C", 0.8333, 0.5, 0.1242], ["C", 0.0, 0.8333, 0.1242], ["C", 0.0, 0.3333, 0.1242], ["Si", 0.1667, 0.6667, 0.1656], ["Si", 0.3333, 0.0, 0.1656], ["Si", 0.1667, 0.1667, 0.1656], ["Si", 0.3333, 0.5, 0.1656], ["Si", 0.5, 0.8333, 0.1656], ["Si", 0.5, 0.3333, 0.1656], ["Si", 0.6667, 0.6667, 0.1656], ["Si", 0.8333, 0.0, 0.1656], ["Si", 0.6667, 0.1667, 0.1656], ["Si", 0.8333, 0.5, 0.1656], ["Si", 0.0, 0.8333, 0.1656], ["Si", 0.0, 0.3333, 0.1656], ["C", 1.0, 0.5, 0.1792], ["C", 0.1667, 0.8333, 0.1792], ["C", 0.0, 0.0, 0.1792], ["C", 0.1667, 0.3333, 0.1792], ["C", 0.3333, 0.6667, 0.1792], ["C", 0.3333, 0.1667, 0.1792], ["C", 0.5, 0.5, 0.1792], ["C", 0.6667, 0.8333, 0.1792], ["C", 0.5, 1.0, 0.1792], ["C", 0.6667, 0.3333, 0.1792], ["C", 0.8333, 0.6667, 0.1792], ["C", 0.8333, 0.1667, 0.1792], ["Si", 1.0, 0.5, 0.2207], ["Si", 0.1667, 0.8333, 0.2207], ["Si", 0.0, 0.0, 0.2207], ["Si", 0.1667, 0.3333, 0.2207], ["Si", 0.3333, 0.6667, 0.2207], ["Si", 0.3333, 0.1667, 0.2207], ["Si", 0.5, 0.5, 0.2207], ["Si", 0.6667, 0.8333, 0.2207], ["Si", 0.5, 1.0, 0.2207], ["Si", 0.6667, 0.3333, 0.2207], ["Si", 0.8333, 0.6667, 0.2207], ["Si", 0.8333, 0.1667, 0.2207], ["C", 0.1667, 0.6667, 0.2345], ["C", 0.3333, 0.0, 0.2345], ["C", 0.1667, 0.1667, 0.2345], ["C", 0.3333, 0.5, 0.2345], ["C", 0.5, 0.8333, 0.2345], ["C", 0.5, 0.3333, 0.2345], ["C", 0.6667, 0.6667, 0.2345], ["C", 0.8333, 0.0, 0.2345], ["C", 0.6667, 0.1667, 0.2345], ["C", 0.8333, 0.5, 0.2345], ["C", 0.0, 0.8333, 0.2345], ["C", 0.0, 0.3333, 0.2345], ["H", 0.1667, 0.6667, 0.258], ["H", 0.3333, 0.0, 0.258], ["H", 0.1667, 0.1667, 0.258], ["H", 0.3333, 0.5, 0.258], ["H", 0.5, 0.8333, 0.258], ["H", 0.5, 0.3333, 0.258], ["H", 0.6667, 0.6667, 0.258], ["H", 0.8333, 0.0, 0.258], ["H", 0.6667, 0.1667, 0.258], ["H", 0.8333, 0.5, 0.258], ["H", 0.0, 0.8333, 0.258], ["H", 0.0, 0.3333, 0.258], ["O", 0.0414, 0.4693, 0.7547], ["O", 0.4928, 0.4978, 0.964], ["O", 0.9543, 0.1658, 0.8115], ["Ta", 0.5308, 0.87, 0.6654], ["O", 0.4515, 0.198, 0.6964], ["O", 0.8492, 0.4795, 0.9222], ["O", 0.8239, 0.6391, 0.9623], ["O", 0.9653, 0.6803, 0.6836], ["O", 0.6726, 0.4621, 0.6831], ["O", 0.176, 0.3591, 0.637], ["O", 0.3625, 0.573, 0.9088], ["O", 0.4934, 0.0015, 0.6368], ["O", 0.2148, 0.1796, 0.7991], ["O", 0.3519, 0.1661, 0.6366], ["O", 0.7764, 0.6076, 0.8242], ["O", 0.692, 0.001, 0.6867], ["O", 0.4038, 0.0292, 0.908], ["O", 0.0107, 0.5113, 0.9664], ["Ta", 0.9835, 0.1708, 0.942], ["O", 0.0815, 0.3039, 0.9109], ["O", 0.9886, 0.9801, 0.6363], ["O", 0.0016, 0.3867, 0.8627], ["O", 0.9774, 0.7546, 0.9049], ["O", 0.2457, 0.6622, 0.8613], ["Ta", 0.4633, 0.1454, 0.9383], ["O", 0.3594, 0.6299, 0.7505], ["O", 0.6973, 0.3628, 0.6349], ["O", 0.3843, 0.7253, 0.8071], ["O", 0.6491, 0.6567, 0.9197], ["O", 0.5519, 0.3031, 0.7977], ["O", 0.3941, 0.9096, 0.6852], ["O", 0.3915, 0.2505, 0.8478], ["Ta", 0.8378, 0.5034, 0.6628], ["O", 0.8876, 0.8975, 0.6944], ["O", 0.6653, 0.7031, 0.778], ["O", 0.5236, 0.3248, 0.9165], ["O", 0.4749, 0.6962, 0.6879], ["Nb", 0.9771, 0.6742, 0.8049], ["O", 0.829, 0.5457, 0.7745], ["O", 0.7251, 0.5336, 0.8829], ["O", 0.0315, 0.7254, 0.845], ["O", 0.1422, 0.3127, 0.9658], ["Ta", 0.8316, 0.3412, 0.7538], ["O", 0.2557, 0.4011, 0.8593], ["Ta", 0.5192, 0.203, 0.832], ["O", 0.8688, 0.1937, 0.636], ["O", 0.491, 0.5057, 0.8172], ["O", 0.3444, 0.659, 0.9653], ["O", 0.3596, 0.6818, 0.6378], ["O", 0.8813, 0.3795, 0.6857], ["Nb", 0.0254, 0.6461, 0.9364], ["O", 0.4273, 0.9959, 0.8335], ["O", 0.3854, 0.4089, 0.6955], ["O", 0.1717, 0.9893, 0.6862], ["Ta", 0.3975, 0.8057, 0.8425], ["O", 0.5516, 0.8323, 0.8679], ["O", 0.5068, 0.0268, 0.9645], ["O", 0.6723, 0.8817, 0.7369], ["O", 0.8444, 0.1824, 0.9648], ["Ta", 0.5634, 0.6841, 0.7427], ["O", 0.9722, 0.0551, 0.7512], ["Ta", 0.0196, 0.0585, 0.7899], ["O", 0.1696, 0.865, 0.6382], ["O", 0.3203, 0.1468, 0.9637], ["Ta", 0.0034, 0.3256, 0.6655], ["O", 0.8239, 0.1872, 0.7345], ["O", 0.1543, 0.729, 0.7843], ["Ta", 0.8864, 0.2986, 0.8294], ["Ta", 0.3544, 0.5169, 0.667], ["O", 0.6348, 0.8166, 0.9632], ["Ta", 0.9973, 0.858, 0.667], ["O", 0.4781, 0.5023, 0.6369], ["Nb", 0.8765, 0.7015, 0.8699], ["Ta", 0.1734, 0.478, 0.8878], ["Ta", 0.3086, 0.3578, 0.8242], ["Ta", 0.8417, 0.0299, 0.7149], ["O", 0.856, 0.6763, 0.6362], ["O", 0.1452, 0.8062, 0.9633], ["O", 0.6461, 0.3338, 0.9632], ["O", 0.6744, 0.3456, 0.7359], ["O", 0.8448, 0.8632, 0.8621], ["O", 0.212, 0.4347, 0.8002], ["O", 0.6541, 0.8522, 0.636], ["O", 0.6438, 0.6186, 0.7159], ["O", 0.7791, 0.2555, 0.7902], ["Ta", 0.5453, 0.3963, 0.7148], ["Ta", 0.4886, 0.6457, 0.9409], ["O", 0.5075, 0.4529, 0.7553], ["O", 0.832, 0.0303, 0.9138], ["Ta", 0.6452, 0.5213, 0.7903], ["O", 0.9858, 0.8719, 0.7983], ["O", 0.9937, 0.493, 0.6362], ["Ta", 0.2112, 0.583, 0.7775], ["O", 0.1757, 0.4829, 0.6825], ["O", 0.9972, 0.0218, 0.9628], ["O", 0.9906, 0.1853, 0.6911], ["Ta", 0.6865, 0.4971, 0.9283], ["O", 0.7921, 0.1062, 0.8548], ["Ta", 0.3536, 0.0508, 0.6693], ["O", 0.984, 0.4923, 0.8133], ["O", 0.7091, 0.2877, 0.8456], ["O", 0.1367, 0.6059, 0.9124], ["Ta", 0.7514, 0.9552, 0.8774]]}, "structure_after_r2scan": {"lattice_angstrom": [[9.228, 5.328, 0.0], [-9.228, 5.328, 0.0], [0.0, 0.0, 45.629]], "sites_fractional": [["Si", 0.0028, 0.5007, 0.6], ["Si", 0.1696, 0.8394, 0.6019], ["Si", 0.9995, 0.9978, 0.6007], ["Si", 0.1707, 0.3372, 0.6004], ["Si", 0.3392, 0.6703, 0.6016], ["Si", 0.3388, 0.1681, 0.601], ["Si", 0.4995, 0.5007, 0.6011], ["Si", 0.6675, 0.8379, 0.6005], ["Si", 0.5016, 0.0024, 0.6003], ["Si", 0.6729, 0.3387, 0.5998], ["Si", 0.8384, 0.6696, 0.5998], ["Si", 0.8402, 0.1708, 0.6005], ["C", 0.1706, 0.6706, 0.5888], ["C", 0.3358, 0.0018, 0.5866], ["C", 0.1692, 0.1679, 0.5884], ["C", 0.3355, 0.503, 0.5867], ["C", 0.5013, 0.8361, 0.5864], ["C", 0.5032, 0.3361, 0.5873], ["C", 0.6688, 0.6688, 0.5882], ["C", 0.8357, 0.0022, 0.587], ["C", 0.6704, 0.1688, 0.5876], ["C", 0.8384, 0.5039, 0.5858], ["C", 0.0032, 0.8352, 0.5863], ["C", 0.0047, 0.3363, 0.5862], ["Si", 0.1675, 0.6676, 0.5462], ["Si", 0.3334, 0.9999, 0.5455], ["Si", 0.167, 0.1667, 0.546], ["Si", 0.3335, 0.5006, 0.5455], ["Si", 0.4997, 0.8336, 0.5454], ["Si", 0.5003, 0.3337, 0.5457], ["Si", 0.6668, 0.6668, 0.5459], ["Si", 0.8336, 0.0003, 0.5456], ["Si", 0.6672, 0.1667, 0.5457], ["Si", 0.8344, 0.5008, 0.5451], ["Si", 0.0008, 0.8335, 0.5454], ["Si", 0.0009, 0.3338, 0.5452], ["C", 0.1667, 0.5, 0.5317], ["C", 0.3333, 0.8333, 0.5317], ["C", 0.1667, 1.0, 0.5317], ["C", 0.3333, 0.3333, 0.5317], ["C", 0.5, 0.6667, 0.5317], ["C", 0.5, 0.1667, 0.5317], ["C", 0.6667, 0.5, 0.5317], ["C", 0.8333, 0.8333, 0.5317], ["C", 0.6667, 1.0, 0.5317], ["C", 0.8333, 0.3333, 0.5317], ["C", 0.0, 0.6667, 0.5317], ["C", 0.0, 0.1667, 0.5317], ["Si", 0.1667, 0.5, 0.4902], ["Si", 0.3333, 0.8333, 0.4902], ["Si", 0.1667, 1.0, 0.4902], ["Si", 0.3333, 0.3333, 0.4902], ["Si", 0.5, 0.6667, 0.4902], ["Si", 0.5, 0.1667, 0.4902], ["Si", 0.6667, 0.5, 0.4902], ["Si", 0.8333, 0.8333, 0.4902], ["Si", 0.6667, 1.0, 0.4902], ["Si", 0.8333, 0.3333, 0.4902], ["Si", 0.0, 0.6667, 0.4902], ["Si", 0.0, 0.1667, 0.4902], ["C", 0.1667, 0.6667, 0.4764], ["C", 0.3333, 0.0, 0.4764], ["C", 0.1667, 0.1667, 0.4764], ["C", 0.3333, 0.5, 0.4764], ["C", 0.5, 0.8333, 0.4764], ["C", 0.5, 0.3333, 0.4764], ["C", 0.6667, 0.6667, 0.4764], ["C", 0.8333, 0.0, 0.4764], ["C", 0.6667, 0.1667, 0.4764], ["C", 0.8333, 0.5, 0.4764], ["C", 0.0, 0.8333, 0.4764], ["C", 0.0, 0.3333, 0.4764], ["Si", 0.1667, 0.6667, 0.435], ["Si", 0.3333, 0.0, 0.435], ["Si", 0.1667, 0.1667, 0.435], ["Si", 0.3333, 0.5, 0.435], ["Si", 0.5, 0.8333, 0.435], ["Si", 0.5, 0.3333, 0.435], ["Si", 0.6667, 0.6667, 0.435], ["Si", 0.8333, 0.0, 0.435], ["Si", 0.6667, 0.1667, 0.435], ["Si", 0.8333, 0.5, 0.435], ["Si", 0.0, 0.8333, 0.435], ["Si", 0.0, 0.3333, 0.435], ["C", 1.0, 0.5, 0.4214], ["C", 0.1667, 0.8333, 0.4214], ["C", 0.0, 0.0, 0.4214], ["C", 0.1667, 0.3333, 0.4214], ["C", 0.3333, 0.6667, 0.4214], ["C", 0.3333, 0.1667, 0.4214], ["C", 0.5, 0.5, 0.4214], ["C", 0.6667, 0.8333, 0.4214], ["C", 0.5, 1.0, 0.4214], ["C", 0.6667, 0.3333, 0.4214], ["C", 0.8333, 0.6667, 0.4214], ["C", 0.8333, 0.1667, 0.4214], ["Si", 1.0, 0.5, 0.3799], ["Si", 0.1667, 0.8333, 0.3799], ["Si", 0.0, 0.0, 0.3799], ["Si", 0.1667, 0.3333, 0.3799], ["Si", 0.3333, 0.6667, 0.3799], ["Si", 0.3333, 0.1667, 0.3799], ["Si", 0.5, 0.5, 0.3799], ["Si", 0.6667, 0.8333, 0.3799], ["Si", 0.5, 1.0, 0.3799], ["Si", 0.6667, 0.3333, 0.3799], ["Si", 0.8333, 0.6667, 0.3799], ["Si", 0.8333, 0.1667, 0.3799], ["C", 0.1667, 0.6667, 0.366], ["C", 0.3333, 0.0, 0.366], ["C", 0.1667, 0.1667, 0.366], ["C", 0.3333, 0.5, 0.366], ["C", 0.5, 0.8333, 0.366], ["C", 0.5, 0.3333, 0.366], ["C", 0.6667, 0.6667, 0.366], ["C", 0.8333, 0.0, 0.366], ["C", 0.6667, 0.1667, 0.366], ["C", 0.8333, 0.5, 0.366], ["C", 0.0, 0.8333, 0.366], ["C", 0.0, 0.3333, 0.366], ["H", 0.1667, 0.6667, 0.3426], ["H", 0.3333, 0.0, 0.3426], ["H", 0.1667, 0.1667, 0.3426], ["H", 0.3333, 0.5, 0.3426], ["H", 0.5, 0.8333, 0.3426], ["H", 0.5, 0.3333, 0.3426], ["H", 0.6667, 0.6667, 0.3426], ["H", 0.8333, 0.0, 0.3426], ["H", 0.6667, 0.1667, 0.3426], ["H", 0.8333, 0.5, 0.3426], ["H", 0.0, 0.8333, 0.3426], ["H", 0.0, 0.3333, 0.3426], ["Si", 0.9987, 0.4973, 0.0017], ["Si", 0.1615, 0.8263, 0.9989], ["Si", 0.9965, 0.9981, 0.9993], ["Si", 0.1614, 0.3284, 0.0011], ["Si", 0.3308, 0.6639, 0.0006], ["Si", 0.3262, 0.1599, 0.0001], ["Si", 0.495, 0.4946, 0.0012], ["Si", 0.6592, 0.8292, 0.999], ["Si", 0.4983, 0.0004, 0.9998], ["Si", 0.6631, 0.3318, 0.9993], ["Si", 0.829, 0.6593, 0.9982], ["Si", 0.8304, 0.1668, 0.0011], ["C", 0.1656, 0.6648, 0.0143], ["C", 0.3283, 0.9946, 0.0132], ["C", 0.1628, 0.1623, 0.014], ["C", 0.3295, 0.4959, 0.0139], ["C", 0.4969, 0.833, 0.0136], ["C", 0.4949, 0.3285, 0.0135], ["C", 0.6641, 0.6635, 0.0127], ["C", 0.8285, 0.9965, 0.0128], ["C", 0.6646, 0.1666, 0.0136], ["C", 0.8299, 0.4966, 0.0138], ["C", 0.9952, 0.8298, 0.0119], ["C", 0.9971, 0.3308, 0.0148], ["Si", 0.167, 0.667, 0.0553], ["Si", 0.332, 0.9984, 0.0548], ["Si", 0.1661, 0.1656, 0.0552], ["Si", 0.3325, 0.4991, 0.0553], ["Si", 0.4995, 0.8336, 0.055], ["Si", 0.499, 0.3324, 0.0551], ["Si", 0.6667, 0.6663, 0.0547], ["Si", 0.8321, 0.9989, 0.0548], ["Si", 0.6666, 0.167, 0.0551], ["Si", 0.8323, 0.4992, 0.055], ["Si", 0.999, 0.8326, 0.0544], ["Si", 0.9994, 0.3329, 0.0557], ["C", 0.1667, 0.5, 0.0689], ["C", 0.3333, 0.8333, 0.0689], ["C", 0.1667, 1.0, 0.0689], ["C", 0.3333, 0.3333, 0.0689], ["C", 0.5, 0.6667, 0.0689], ["C", 0.5, 0.1667, 0.0689], ["C", 0.6667, 0.5, 0.0689], ["C", 0.8333, 0.8333, 0.0689], ["C", 0.6667, 1.0, 0.0689], ["C", 0.8333, 0.3333, 0.0689], ["C", 0.0, 0.6667, 0.0689], ["C", 0.0, 0.1667, 0.0689], ["Si", 0.1667, 0.5, 0.1104], ["Si", 0.3333, 0.8333, 0.1104], ["Si", 0.1667, 1.0, 0.1104], ["Si", 0.3333, 0.3333, 0.1104], ["Si", 0.5, 0.6667, 0.1104], ["Si", 0.5, 0.1667, 0.1104], ["Si", 0.6667, 0.5, 0.1104], ["Si", 0.8333, 0.8333, 0.1104], ["Si", 0.6667, 1.0, 0.1104], ["Si", 0.8333, 0.3333, 0.1104], ["Si", 0.0, 0.6667, 0.1104], ["Si", 0.0, 0.1667, 0.1104], ["C", 0.1667, 0.6667, 0.1242], ["C", 0.3333, 0.0, 0.1242], ["C", 0.1667, 0.1667, 0.1242], ["C", 0.3333, 0.5, 0.1242], ["C", 0.5, 0.8333, 0.1242], ["C", 0.5, 0.3333, 0.1242], ["C", 0.6667, 0.6667, 0.1242], ["C", 0.8333, 0.0, 0.1242], ["C", 0.6667, 0.1667, 0.1242], ["C", 0.8333, 0.5, 0.1242], ["C", 0.0, 0.8333, 0.1242], ["C", 0.0, 0.3333, 0.1242], ["Si", 0.1667, 0.6667, 0.1656], ["Si", 0.3333, 0.0, 0.1656], ["Si", 0.1667, 0.1667, 0.1656], ["Si", 0.3333, 0.5, 0.1656], ["Si", 0.5, 0.8333, 0.1656], ["Si", 0.5, 0.3333, 0.1656], ["Si", 0.6667, 0.6667, 0.1656], ["Si", 0.8333, 0.0, 0.1656], ["Si", 0.6667, 0.1667, 0.1656], ["Si", 0.8333, 0.5, 0.1656], ["Si", 0.0, 0.8333, 0.1656], ["Si", 0.0, 0.3333, 0.1656], ["C", 1.0, 0.5, 0.1792], ["C", 0.1667, 0.8333, 0.1792], ["C", 0.0, 0.0, 0.1792], ["C", 0.1667, 0.3333, 0.1792], ["C", 0.3333, 0.6667, 0.1792], ["C", 0.3333, 0.1667, 0.1792], ["C", 0.5, 0.5, 0.1792], ["C", 0.6667, 0.8333, 0.1792], ["C", 0.5, 1.0, 0.1792], ["C", 0.6667, 0.3333, 0.1792], ["C", 0.8333, 0.6667, 0.1792], ["C", 0.8333, 0.1667, 0.1792], ["Si", 1.0, 0.5, 0.2207], ["Si", 0.1667, 0.8333, 0.2207], ["Si", 0.0, 0.0, 0.2207], ["Si", 0.1667, 0.3333, 0.2207], ["Si", 0.3333, 0.6667, 0.2207], ["Si", 0.3333, 0.1667, 0.2207], ["Si", 0.5, 0.5, 0.2207], ["Si", 0.6667, 0.8333, 0.2207], ["Si", 0.5, 1.0, 0.2207], ["Si", 0.6667, 0.3333, 0.2207], ["Si", 0.8333, 0.6667, 0.2207], ["Si", 0.8333, 0.1667, 0.2207], ["C", 0.1667, 0.6667, 0.2345], ["C", 0.3333, 0.0, 0.2345], ["C", 0.1667, 0.1667, 0.2345], ["C", 0.3333, 0.5, 0.2345], ["C", 0.5, 0.8333, 0.2345], ["C", 0.5, 0.3333, 0.2345], ["C", 0.6667, 0.6667, 0.2345], ["C", 0.8333, 0.0, 0.2345], ["C", 0.6667, 0.1667, 0.2345], ["C", 0.8333, 0.5, 0.2345], ["C", 0.0, 0.8333, 0.2345], ["C", 0.0, 0.3333, 0.2345], ["H", 0.1667, 0.6667, 0.258], ["H", 0.3333, 0.0, 0.258], ["H", 0.1667, 0.1667, 0.258], ["H", 0.3333, 0.5, 0.258], ["H", 0.5, 0.8333, 0.258], ["H", 0.5, 0.3333, 0.258], ["H", 0.6667, 0.6667, 0.258], ["H", 0.8333, 0.0, 0.258], ["H", 0.6667, 0.1667, 0.258], ["H", 0.8333, 0.5, 0.258], ["H", 0.0, 0.8333, 0.258], ["H", 0.0, 0.3333, 0.258], ["O", 0.042, 0.4525, 0.7537], ["O", 0.4926, 0.4954, 0.964], ["O", 0.9568, 0.1491, 0.8109], ["Ta", 0.5271, 0.859, 0.6652], ["O", 0.4516, 0.187, 0.6959], ["O", 0.8476, 0.4735, 0.9224], ["O", 0.8261, 0.637, 0.9621], ["O", 0.9682, 0.6729, 0.6832], ["O", 0.6748, 0.4527, 0.6838], ["O", 0.1752, 0.3524, 0.6369], ["O", 0.3626, 0.5636, 0.9088], ["O", 0.4917, 0.9956, 0.6368], ["O", 0.217, 0.1621, 0.7991], ["O", 0.351, 0.1608, 0.6366], ["O", 0.7804, 0.5927, 0.8239], ["O", 0.6884, 0.9862, 0.6875], ["O", 0.3966, 0.0276, 0.9087], ["O", 0.0089, 0.5051, 0.9664], ["Ta", 0.983, 0.1642, 0.9422], ["O", 0.0825, 0.2946, 0.9104], ["O", 0.9878, 0.9744, 0.6363], ["O", 0.0071, 0.3767, 0.8614], ["O", 0.9816, 0.7448, 0.9041], ["O", 0.2514, 0.6518, 0.8615], ["Ta", 0.4609, 0.1428, 0.939], ["O", 0.3572, 0.6119, 0.7504], ["O", 0.697, 0.3593, 0.6348], ["O", 0.3872, 0.7038, 0.8071], ["O", 0.6496, 0.652, 0.9194], ["O", 0.5531, 0.2867, 0.797], ["O", 0.3898, 0.898, 0.6848], ["O", 0.3968, 0.2331, 0.8476], ["Ta", 0.84, 0.4967, 0.6625], ["O", 0.8851, 0.8844, 0.694], ["O", 0.6668, 0.6876, 0.7785], ["O", 0.5229, 0.3227, 0.917], ["O", 0.4758, 0.6859, 0.6874], ["Nb", 0.9818, 0.6591, 0.8042], ["O", 0.8313, 0.5312, 0.7742], ["O", 0.7279, 0.528, 0.8828], ["O", 0.0342, 0.7061, 0.8444], ["O", 0.1401, 0.3085, 0.9656], ["Ta", 0.8314, 0.3266, 0.7535], ["O", 0.2587, 0.3867, 0.8594], ["Ta", 0.5235, 0.1859, 0.8312], ["O", 0.8675, 0.1875, 0.636], ["O", 0.4937, 0.4881, 0.8177], ["O", 0.3443, 0.6551, 0.965], ["O", 0.3594, 0.6756, 0.6379], ["O", 0.8804, 0.3701, 0.6856], ["Nb", 0.0265, 0.6395, 0.9366], ["O", 0.4319, 0.979, 0.8318], ["O", 0.3867, 0.3984, 0.6949], ["O", 0.1708, 0.982, 0.6857], ["Ta", 0.4037, 0.7906, 0.8417], ["O", 0.5591, 0.8203, 0.8672], ["O", 0.5047, 0.0219, 0.9643], ["O", 0.6737, 0.8673, 0.7376], ["O", 0.8432, 0.1763, 0.9645], ["Ta", 0.5629, 0.6699, 0.7433], ["O", 0.9757, 0.0406, 0.7505], ["Ta", 0.0224, 0.0413, 0.7892], ["O", 0.1703, 0.8601, 0.638], ["O", 0.318, 0.1451, 0.9639], ["Ta", 0.0028, 0.3161, 0.6653], ["O", 0.8225, 0.1718, 0.7348], ["O", 0.1597, 0.7139, 0.7842], ["Ta", 0.8893, 0.2819, 0.8286], ["Ta", 0.3537, 0.5069, 0.6666], ["O", 0.6356, 0.8124, 0.9632], ["Ta", 0.9977, 0.8494, 0.6661], ["O", 0.4786, 0.4962, 0.6367], ["Nb", 0.8812, 0.6905, 0.8689], ["Ta", 0.1762, 0.4677, 0.8874], ["Ta", 0.3113, 0.3393, 0.8246], ["Ta", 0.8405, 0.0148, 0.7145], ["O", 0.8568, 0.671, 0.6361], ["O", 0.1451, 0.801, 0.963], ["O", 0.6461, 0.3303, 0.9634], ["O", 0.6751, 0.3317, 0.7357], ["O", 0.8558, 0.8561, 0.8615], ["O", 0.216, 0.4156, 0.7997], ["O", 0.6538, 0.8483, 0.6358], ["O", 0.6425, 0.6067, 0.7163], ["O", 0.7794, 0.2396, 0.7902], ["Ta", 0.5441, 0.3821, 0.7143], ["Ta", 0.4895, 0.6433, 0.9411], ["O", 0.5085, 0.4383, 0.7555], ["O", 0.834, 0.0214, 0.9137], ["Ta", 0.6467, 0.506, 0.7902], ["O", 0.9899, 0.8536, 0.7973], ["O", 0.9938, 0.4872, 0.6363], ["Ta", 0.2088, 0.5623, 0.7775], ["O", 0.1751, 0.4717, 0.6828], ["O", 0.9967, 0.0166, 0.963], ["O", 0.9867, 0.173, 0.6908], ["Ta", 0.6865, 0.4936, 0.9287], ["O", 0.7987, 0.0939, 0.8544], ["Ta", 0.3514, 0.0402, 0.6682], ["O", 0.9929, 0.4766, 0.8113], ["O", 0.7141, 0.2741, 0.8451], ["O", 0.1309, 0.59, 0.9122], ["Ta", 0.7579, 0.9433, 0.8773]]}, "definitions": "The barrier for holes is the channel's valence edge less the insulator's, and that for electrons is the insulator's conduction edge less the channel's. By our own rule, the glass's valence edge passes over one filled level for every 20 anions, which in oxides usually puts it 0.2 to 0.7 eV under the highest, and with nitrogen can put it further. Its conduction edge passes over up to as many empty levels that are spread over fewer than ten atoms.", "run_times": ["r²SCAN and HSE06 on the channel's crystal (8 atoms): 8 s on 16 vCPUs (Intel Xeon).", "melt, quench and vibrations of the glass with PET-MAD, 6 runs (98 atoms): 965 to 2,458 s each on 4 vCPUs (AMD EPYC, Intel Xeon).", "r²SCAN relaxation of the glass in the DFT code, 6 runs (98 atoms): 195 to 579 s each on 16 vCPUs (AMD EPYC, Intel Xeon).", "levels of the glass in the DFT code, once with HSE06 and twice with dielectric-dependent PBE0, 6 runs (98 atoms): 255 to 442 s each on 16 vCPUs (AMD EPYC, Intel Xeon).", "melt and quench of the insulator on the channel with PET-MAD, 10 runs (271 atoms): 1,067 to 1,837 s each on 16 vCPUs (AMD EPYC).", "r²SCAN relaxation of the stack in the DFT code, 10 runs (367 atoms): 214 to 803 s each on 16 vCPUs (AMD EPYC, Intel Xeon)."]}